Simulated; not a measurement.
{"formula": "Co(H2PO4)2·2H2O", "space_group": "P2_1/c", "property": "lattice thermal conductivity", "of": {"temperature_K": 300}, "method": {"name": "the phonons' Boltzmann equation with three-phonon, four-phonon and isotope scattering but none by spins, and wave-like tunnelling between branches, on forces from r²SCAN+U+rVV10", "program": "The DFT code, phono3py 4.13 and FourPhonon 1.3, with our own scripts for the force constants", "known_error": "In our tests near 300 K, some in PBEsol, crystals that were too anharmonic for this method or had imaginary modes came out at 0.3 to 4 times the measured value."}, "notes": ["The forces are those of the antiferromagnetic state that was calculated, at 0 K. Heat that the spins carry is left out, and so is their scattering of phonons. That scattering would lower the lattice's part, above all where the spins are disordered. In our test at 300 K, MnF₂, MnO and MnTe, and NiO and Fe₂O₃ with a U, came out at 0.7 to 1.4 times their measured conductivities, but Cr₂O₃ at 3.4 times.", "An element's sites are numbered in the order in which the structure lists them.", "Wavevectors q are in the reciprocal axes of the conventional cell.", "The remaining notes are on the crystal's structure and ground state.", "In our tests on oxides, the gap in r²SCAN with a U missed measured ones by 0.5 eV on average, and was about as often too wide as too narrow.", "r²SCAN+U+rVV10 can choose the wrong magnetic order, or give one to a crystal that really has none."], "caution": "Some of these results are doubtful; see the notes after them.", "values": {"conductivity_W_per_m_K": null}, "structure": {"cell": {"a": 5.24, "b": 9.897, "c": 8.603, "beta": 124.45}, "sites": [["Co", "2a", 0, 0, 0], ["H", "4e", 0.1268, 0.2224, 0.5105], ["H", "4e", 0.4548, 0.6106, 0.0984], ["H", "4e", 0.4062, 0.5775, 0.3368], ["H", "4e", 0.4155, 0.0461, 0.7295], ["P", "4e", 0.0907, 0.7152, 0.8375], ["O", "4e", 0.0264, 0.1689, 0.8597], ["O", "4e", 0.1323, 0.6329, 0.3655], ["O", "4e", 0.1458, 0.1669, 0.616], ["O", "4e", 0.4049, 0.6406, 0.9735], ["O", "4e", 0.4709, 0.0379, 0.2075]], "relaxed_in": "r²SCAN+U+rVV10 (U = 2.3 eV on Co)", "starting_structure": "a measured one from the Crystallography Open Database"}, "ground_state": {"method": "r²SCAN+U+rVV10", "program": "dft", "energy_above_hull_meV_per_atom": 0, "magnetic_order": "antiferromagnetic"}, "notes_on_the_results": {"notes": ["The conductivity isn't settled, since the calculation gives its phonons a mean width of 9.0% of their frequencies, which is too wide for the method, whose limit is 8%. That width may be the method's error, since the crystal has stiff bonds, with phonons up to 3402 cm⁻¹, and where such bonds swing, as in a molecular ion, this method can overstate four-phonon scattering. Without four-phonon scattering, whose calculated rates are unsure once they are so high, the mean width would be 2.5%. The fitted force constants give no imaginary phonon.", "Much of the heat would pass by tunnelling between modes, which this method overestimates in a crystal of weakly bound layers, chains or molecules. The solution itself came to 1.55 W/(m K), as a mean over directions. That and the figures below may be far off, and count as no values. In our tests, crystals that were too anharmonic mostly came out at 0.4 to 0.9 times their measured conductivities, but CuI at 4 times. The force constants were fitted to the forces in 70 randomly displaced supercells, with Born charges found by perturbation theory with PBEsol+U, on the crystal as relaxed in that, with a U of 3.32 eV on Co.", "By direction, the solution came to 1.45 W/(m K) along a, 1.56 along b and 2.01 along c, and its principal values are 1.07, 1.56 and 2.01. The lowest lies 5° from the normal to b and c. The lowest isn't settled, since much of it is tunnelling between modes, which this method overestimates across weakly bound layers or chains.", "The heat capacity is 2.32 MJ/(m³ K). In displacements as large as classical thermal motion's, the cubic forces are 16% of the harmonic ones. The strongest bonds set that figure, which says little of a loosely held atom. Over all the modes, most of which carry little heat, the phonons' widths are on average 9.0% of their frequencies, and would be 2.5% without four-phonon scattering. Four-phonon collisions make 40% of the scattering of those that carry the heat.", "Half of the heat is carried by phonons below 58 cm⁻¹, and nine tenths below 275, in a spectrum that reaches 3402 and whose widest gap runs from 1680 to 2741. Half is carried by free paths of over 5.6 nm, in modes that hold 0.77% of the heat capacity. Half is carried by phonons that are faster than 2.7 km/s, and half by those that live longer than 2.1 ps. These medians follow whichever modes still carry the heat, so more scattering can raise them.", "By frequency, in steps of 50 cm⁻¹ from zero, the shares of the heat are 35, 33, 7, 7, 5, 4, 3 and 1%, with 4% above 400. By branch, counted from the lowest at each wavevector, the first 6 carry 21, 29, 11, 3, 2 and 1%, and the other 120 together 34%.", "These are the 8 modes with the largest shares of the heat on this mesh of 105 wavevectors, each with its number of equivalent wavevectors, its frequency, speed and lifetime, and their joint share: branch 3 at q = (1/7, 0, −1/5), ×2, 58 cm⁻¹, 5.8 km/s, 5.3 ps, 7.2%; branch 2 at q = (0, 1/3, 0), ×2, 43 cm⁻¹, 3.6 km/s, 7.8 ps, 5.7%; branch 1 at q = (1/7, 0, −1/5), ×2, 31 cm⁻¹, 3.0 km/s, 11 ps, 4.0%; branch 2 at q = (1/7, 1/3, −1/5), ×4, 51 cm⁻¹, 3.3 km/s, 4.2 ps, 4.0%; branch 2 at q = (1/7, 0, −1/5), ×2, 32 cm⁻¹, 3.3 km/s, 9.1 ps, 4.0%; branch 2 at q = (1/7, 0, 0), ×2, 37 cm⁻¹, 3.1 km/s, 9.5 ps, 3.8%; branch 1 at q = (0, 1/3, 0), ×2, 37 cm⁻¹, 2.9 km/s, 6.8 ps, 3.3%; branch 1 at q = (0, 0, 1/5), ×2, 26 cm⁻¹, 2.7 km/s, 10 ps, 3.0%. The modes nearest Γ also stand for the longer waves that the mesh misses, so their shares, and those of the lowest frequencies, depend on the mesh. The four-phonon rates are sampled at random, so the lifetime and share of a mode that is scattered mostly that way can be far off.", "It would be 70% higher without four-phonon scattering, the same with one isotope of each element, and the same by relaxation times, which treat every collision as resisting the flow. Tunnelling between modes gives 45% of it, or 0.69 W/(m K), which is left out of the shares of the heat above. Our own correction for the longest sound waves, which phono3py's mesh samples poorly, gives 11% of the conductivity. In grains of 100 nm, whose walls scatter every phonon, it is 1.45 W/(m K), or 94% as much. That includes 0.69 W/(m K) of tunnelling, which was calculated again with the walls' scattering added to the modes' widths. Of the heat in those grains, tunnelling aside, half is carried below 62 cm⁻¹ and nine tenths below 290, and the lowest three branches carry 56%. Tunnelling isn't calculated again for the mean values without four-phonon scattering and with one isotope of each element, but is held at 0.69 W/(m K).", "By the fitted force constants, the lowest optical mode at Γ is 73 cm⁻¹, with 76% of its kinetic energy on O (32% on O4 and 29% on O3) and 22% on P; and the lowest mode of the waves that double the cell, at q = (0, 1/2, 0), is 52 cm⁻¹, moving the atoms mostly along a, with 61% of its kinetic energy on O (18% on O4 and 14% on O3), 22% on P and 15% on Co. A mode can be low because its atoms are heavy, so these shares needn't show which atom is held most loosely.", "At 300 K its phonons are strongly damped. Heat then also shifts their frequencies, which is left out, and can change the value by a third or more. The widths and the four-phonon share may be too high, and the conductivity too low, since the crystal has stiff bonds, with phonons up to 3402 cm⁻¹, and where such bonds swing, as in a molecular ion, this method can overstate four-phonon scattering. Hydrogen's zero-point motion is large, and its effect on the force constants is left out. In our test, r²SCAN gave LiH 1.5 times its measured conductivity, and NaH 3 times a pressed pellet's.", "A separate calculation of its harmonic spectrum, by frozen waves, found no imaginary mode at its own wavevectors."]}, "run_times": {"this_property": ["Drawing of randomly displaced supercells: 7 s on 4 vCPUs (AMD EPYC).", "r²SCAN+U+rVV10 single point, 74 runs (spin-polarised): from 29 s (210 atoms, 1 k-point) to 9.2 min (210 atoms, 4 k-points) on 16 vCPUs, summing to 3.2 h.", "PBEsol+U single point, 2 runs (42 atoms, 36 k-points, spin-polarised): 11 to 12 s each on 16 vCPUs (AMD EPYC).", "PBEsol+U search for the lowest filling of the orbitals (42 atoms, 8 k-points, spin-polarised, light settings): 2.2 min on 4 vCPUs (Intel Xeon).", "PBEsol+U relaxation, 2 runs (42 atoms, spin-polarised): 31 s (108 k-points, 2 steps) and 44 s (36 k-points, 12 steps) on 16 vCPUs (AMD EPYC).", "PBEsol+U single point with band energies, 2 runs (42 atoms, 108 k-points, spin-polarised): 25 s (bands at 37 k-points) and 46 s (bands at 109 k-points) on 16 vCPUs (AMD EPYC).", "PBEsol+U DFPT permittivity and Born charges with their ground state (42 atoms, 36 k-points, further k-points of its own for the field's response, spin-polarised): 3.9 min on 16 vCPUs (AMD EPYC).", "phono3py and FourPhonon, phonon Boltzmann transport with three-phonon scattering and randomly sampled four-phonon processes, after a fit of force constants to given forces (42 atoms, 105 three-phonon q-points): 18 min on 16 vCPUs (AMD EPYC).", "Together these used 58 vCPU-hours."]}}